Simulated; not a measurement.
{"material": "amorphous Sb₅₀Ge₆Te₂₈S₁₆", "family": "selector and phase-change alloys", "design": {"base": "Sb", "second": "Ge", "second_percent": 6, "third": "S", "third_percent": 16, "fourth": "Te", "fourth_percent": 28}, "nominal_atomic_percent": {"Ge": 6.0, "S": 16.0, "Sb": 50.0, "Te": 28.0}, "method": "A learned potential (a NEP) cooled 6 melts of about 100 atoms (starting temperature 1200 K) at 0.7 to 6.3 K/ps, under 0.3 GPa, and another, PET-MAD, annealed them. r²SCAN+rVV10 then relaxed each glass's atoms and volume at 0 K. The melts were cooled under a load, which was chosen to bring six trial glasses near their measured densities. So fast a quench leaves more disorder than a real glass has, and the composition may really crystallise or unmix. VASP then calculated the cells in r²SCAN+rVV10 at one k-point, without spin. A cell counts as relaxed if no force is over 0.15 eV/Å. A learned potential proposes how the ions follow a strain or a field, and directions in which it slides are pinned. That can leave one cell's modulus a fifth too high. The moduli are Voigt's averages, an upper bound. Neighbours are counted within 0.4 Å of the sum of their covalent radii but not across four-membered rings, and their means are over the atoms. The mean bond length averages each kind of bond's median. The formation energy is from the elements' crystals and molecules, whose runs had their own cutoff and k-meshes, with no correction. The electrons' responses are plain r²SCAN's. The spectrum is of independent electrons on a finer mesh, with the empty bands raised by HSE06's shift. Tauc's line is fitted where α is 100,000 to 400,000 per cm. The index is at 1550 nm, from that spectrum alone. The index leaves out the defects' absorption, below the Tauc gap or under 0.25 eV in r²SCAN. A nearly gapless cell's index can be a fifth from the others'.", "check_against_measurements": {"summary": "Against measurements on chalcogenide films and glasses, this method's mean error, and its root-mean-square error in a change, were: density 3% low and 4% (32 cases, and 1 with no value); Young's modulus 14% low and 20% (32 cases); index 7% high and 11% (18 cases); dielectric constant κ 4% high and 24% (8 cases, and 2 with no value); Tauc gap 22% low and 29% (27 cases). Over amorphous materials of all sorts, they were 1% high and 2% for 50 bond lengths, and 1% high and 13% for 53 coordination numbers. Between like materials the Tauc gap did no better than predicting no change. There were too few cases to judge dielectric constant κ. No formation energy or thermal conductivity was compared.", "properties": {"density": {"bar": "met", "least_change_taken_as_resolved": "10%"}, "Young's modulus": {"bar": "missed, with an error in a change of 20%, against a bar of 13% and 44% for predicting no change", "least_change_taken_as_resolved": "22%"}, "refractive index": {"bar": "missed, with an error in a change of 11%, against a bar of 3.5% and 22% for predicting no change", "least_change_taken_as_resolved": "13%"}, "mean bond length": {"bar": "missed, with an error in a change of 2.7% among films, against a bar of 2% and 22% for predicting no change", "least_change_taken_as_resolved": "4%"}, "mean coordination number": {"bar": "missed, with an error in a change of 13% (15% among films), against a bar of 10% and 69% for predicting no change", "least_change_taken_as_resolved": "17%"}}, "failed": {"Tauc gap, between like materials": "an error in a change of 29%, against a bar of 9% and 24% for predicting no change"}}, "density_g_per_cm3": {"mean": 5.495, "standard_error": 0.027, "cells": 6}, "youngs_modulus_gpa": null, "refractive_index": {"mean": 4.893, "standard_error": 0.187, "cells": 4}, "static_dielectric_constant": {"mean": 32.608, "standard_error": 5.883, "cells": 2}, "tauc_gap_ev": {"mean": 0.607, "standard_error": 0.056, "cells": 4}, "mean_coordination": {"mean": 2.77, "standard_error": 0.027, "cells": 6}, "mean_bond_length_angstrom": {"mean": 2.77, "standard_error": 0.008, "cells": 6}, "formation_energy_ev_per_atom": {"mean": -0.009, "standard_error": 0.001, "cells": 6}, "reuss_lower_bound_on_youngs_modulus_gpa": null, "neighbours": {"Ge": {"Ge": {"number": 0.167, "median_distance_angstrom": 2.474}, "S": {"number": 1.444, "median_distance_angstrom": 2.287}, "Sb": {"number": 0.889, "median_distance_angstrom": 2.718}, "Te": {"number": 1.222, "median_distance_angstrom": 2.681}}, "S": {"Ge": {"number": 0.542, "median_distance_angstrom": 2.287}, "Sb": {"number": 1.573, "median_distance_angstrom": 2.504}}, "Sb": {"Ge": {"number": 0.107, "median_distance_angstrom": 2.718}, "S": {"number": 0.503, "median_distance_angstrom": 2.504}, "Sb": {"number": 1.507, "median_distance_angstrom": 2.919}, "Te": {"number": 1.073, "median_distance_angstrom": 2.889}}, "Te": {"Ge": {"number": 0.262, "median_distance_angstrom": 2.681}, "Sb": {"number": 1.917, "median_distance_angstrom": 2.889}}}, "spectrum": {"note": "Near and below the gap it includes the defect states that so fast a quench leaves. There one cell's transition can dominate, and so coarse a mesh can exaggerate it. Points that those lowest transitions dominate are left out.", "photon_energy_ev": [0.1, 1.1, 1.6, 2.1, 2.6, 3.1, 3.6], "epsilon_2": [0.0, 8.836, 15.789, 19.451, 20.338, 18.489, 15.715]}, "each_cells_hse06_gap_between_levels_at_gamma_ev": [0.939, 0.707, 0.784, 0.791], "hse06_shift_of_the_spectrum_ev": 0.272, "each_cells_refractive_index": [4.342, 4.974, 4.976, 5.246], "notes_on_the_results": {"why_null": "Values of youngs_modulus_gpa and reuss_lower_bound_on_youngs_modulus_gpa that aren't known to be sound are left out.", "remarks": ["2 of the 6 melts showed Bragg peaks at first, and ended amorphous only when cooled again, faster.", "Cell 3 gave no response to a field. Its electrons didn't converge along every axis, and its response is left out.", "Cell 4 gave no response to a field. The electrons didn't reach self-consistency.", "HSE06's highest filled and lowest empty levels at Γ may be a defect's.", "HSE06's shift is how much further apart it puts the six levels on each side of the gap, on average, than r²SCAN does.", "Tauc's line is fitted to the cells' mean r²SCAN spectrum of independent electrons, raised by HSE06's shift, where α is 100,000 to 400,000 cm⁻¹.", "The cells that have a spectrum have a mean density of 5.494 g/cm³.", "These cells' mean spectrum absorbs at the index's wavelength (α is about 30,000 cm⁻¹), so that figure is the real part."]}, "run_times": ["melt and quench on a learned NEP in LAMMPS, and an anneal on PET-MAD-S 1.6, 6 runs (100 atoms): 1,234 to 1,590 s each on 4 vCPUs (AMD EPYC).", "r²SCAN+rVV10 relaxation in VASP, 6 runs (100 atoms): 895 to 1,556 s each on 16 vCPUs (AMD EPYC, Intel Xeon).", "r²SCAN response to a field in VASP, 3 runs (100 atoms): 2,822 to 8,362 s each on 16 vCPUs (AMD EPYC, Intel Xeon).", "r²SCAN+rVV10 force constants in VASP, 3 runs (100 atoms): 929 to 1,423 s each on 16 vCPUs (AMD EPYC, Intel Xeon).", "r²SCAN+rVV10 elastic constants in VASP, 6 runs (100 atoms): 1,201 to 1,888 s each on 16 vCPUs (AMD EPYC, Intel Xeon).", "HSE06 levels in VASP, 4 runs (100 atoms): 171 to 256 s each on 16 vCPUs (AMD EPYC, Intel Xeon).", "r²SCAN optical spectrum in VASP, 4 runs (100 atoms): 407 to 1,268 s each on 16 vCPUs (AMD EPYC, Intel Xeon).", "r²SCAN response to a field in VASP, with no result: 18,796 s on 16 vCPUs (AMD EPYC)."]}